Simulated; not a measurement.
{"formula": "LaNiIn4", "space_group": "Pmma", "property": "electric field gradients and quadrupole couplings", "method": {"name": "r²SCAN", "program": "our DFT code", "known_error": "In our tests on 74 crystals, 83 quadrupole couplings of various elements lay typically 10% from the measured ones, and within 25% four times in five, though small ones can be far off."}, "notes": ["The gradients are for atoms at rest. Vzz is the tensor's principal value of largest size. A coupling is the size of eQVzz/h, for the isotope's tabulated quadrupole moment Q (Stone, IAEA, INDC(NDS)-0833, 2021). A site's number counts its element's sites in the structure's order.", "Spin–orbit coupling is left out, which can move the gradients at and beside In. In our tests it moved some heavy elements' by next to nothing, and Bi's in Bi₂Se₃ by over half.", "The gradient at Ni is less sure than the known error says. In our repeats of gradients over 0.3 × 10²¹ V/m² that passed our other checks, our DFT code's and VASP's sizes differed by over a quarter at 17 of 48 sites of Ni and 12 of 44 of Ir, against 4% of all others."], "caution": "Some of these results are doubtful; see the notes after them.", "values": {"sites": {"La": {"Vzz_1e21_V_per_m2": 7.34, "asymmetry": 0.19, "isotope": "139La", "quadrupole_coupling_size_MHz": 36.6, "highest_NQR_line_MHz": 7.81}, "Ni": {"Vzz_1e21_V_per_m2": 1.59, "asymmetry": 0.39, "isotope": "61Ni", "quadrupole_coupling_size_MHz": 6.23, "highest_NQR_line_MHz": 3.2}, "In1": {"Vzz_1e21_V_per_m2": -15.0, "asymmetry": 0.44, "Vzz_axis": "at 12° to its shortest bond (to Ni)", "isotope": "115In", "quadrupole_coupling_size_MHz": 280, "highest_NQR_line_MHz": 45.9}, "In2": {"Vzz_1e21_V_per_m2": 7.94, "asymmetry": 0.09, "Vzz_axis": "along a", "isotope": "115In", "quadrupole_coupling_size_MHz": 148, "highest_NQR_line_MHz": 24.7}, "In3": {"Vzz_1e21_V_per_m2": 6.39, "asymmetry": 0.74, "Vzz_axis": "at 77° to its shortest bond (to Ni)", "isotope": "115In", "quadrupole_coupling_size_MHz": 119, "highest_NQR_line_MHz": 19.0}}}, "structure": {"cell": {"a": 8.481, "b": 4.356, "c": 7.514}, "sites": [["La", "2e", 0.25, 0, 0.3807], ["Ni", "2e", 0.25, 0, 0.8086], ["In", "2a", 0, 0, 0], ["In", "2f", 0.25, 0.5, 0.0555], ["In", "4j", 0.0744, 0.5, 0.6859]], "relaxed_in": "r²SCAN", "starting_structure": "a guess, made by putting other elements into a structure that a learned potential had relaxed, and scaling its cell"}, "ground_state": {"method": "r²SCAN", "program": "our DFT code", "energy_above_hull_meV_per_atom": 99, "magnetic_order": "none"}, "notes_on_the_results": {"notes": ["By Löwdin's projections, In1's p orbital along the axis of Vzz holds 0.80 electrons, and the two across it 0.64 each on average; In2's p orbital along the axis of Vzz holds 0.62 electrons, and the two across it 0.74 each on average; In3's p orbital along the axis of Vzz holds 0.66 electrons, and the two across it 0.75 each on average. These counts move charge from anions to cations, so they compare only between sites with like neighbours, and to about 0.03 electron. In our tests an imbalance of under 0.2 electron followed the gradient poorly.", "At La and Ni, a coarser mesh of k-points may change the gradient by up to a quarter, or by 0.04 × 10²¹ V/m² where it is small.", "The remaining notes are on the crystal's structure and ground state.", "The crystal lies 99 meV per atom above another structure of this formula, a measured one (COD 1536387) in space group Cmcm."]}, "run_times": {"this_property": ["Our DFT code, r²SCAN single point with electric field gradients, 2 runs (12 atoms): 10 s (320 k-points) and 27 s (672 k-points) on 16 vCPUs.", "Our DFT code, r²SCAN single point (12 atoms, 320 k-points): 11 s on 16 vCPUs (AMD EPYC).", "Together these used 13 vCPU-minutes."]}}